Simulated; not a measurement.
{"formula": "Cu2NiSnSe4", "space_group": "C2", "property": "altermagnetism and spin splitting", "method": {"name": "r²SCAN", "program": "dft", "known_error": "Its classing of a given order agreed with a second analysis for all 137 antiferromagnets in our tests, so it is as sure as the calculated order and structure."}, "notes": ["The values leave out spin–orbit coupling.", "The remaining notes are on the crystal's structure and ground state.", "Without a U, r²SCAN can turn an insulating sulfide or selenide with moments into a metal, as r²SCAN did GaV₄S₈ in our tests, though most such metals had no gap in HSE06 either.", "r²SCAN can give a metal moments that are too large, or that the real one lacks, and can choose the wrong order."], "values": {"is_altermagnet": false, "largest_spin_moment_within_a_sphere_μB": 1.18}, "structure": {"cell": {"a": 12.477, "b": 5.533, "c": 5.7, "beta": 115.2}, "sites": [["Cu", "4c", 0.2465, 0, 0.2379], ["Ni", "2a", 0, 0.5356, 0], ["Sn", "2b", 0, 0.0153, 0.5], ["Se", "4c", 0.1283, 0.2744, 0.9033], ["Se", "4c", 0.136, 0.7326, 0.3815]], "relaxed_in": "r²SCAN", "starting_structure": "a calculated one from the Alexandria database"}, "ground_state": {"method": "r²SCAN", "program": "dft", "energy_above_hull_meV_per_atom": 24, "magnetic_order": "antiferromagnetic"}, "notes_on_the_results": {"notes": ["In the calculated order, spins are parallel out to 5.53 Å, and opposed in all of the Ni–Ni pairs at 5.70 Å and in all at 6.82 Å. The real crystal's pattern can be another.", "It isn't an altermagnet, since a translation takes one spin's atoms to the other's, which makes the two spins' bands the same at every k-point. None of the orders that were searched is one.", "The remaining notes are on the crystal's structure and ground state.", "The crystal's relaxation began in space group I-42m with 8 atoms in the primitive cell, and didn't keep that symmetry."]}}